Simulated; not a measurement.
{"formula": "La2IrPdGe4", "space_group": "Amm2", "property": "relaxed structure and formation energy", "method": {"name": "r²SCAN", "program": "dft", "known_error": "On alloys and other crystals with few anions or none in our tests, it missed measured formation enthalpies by 0.05 eV per atom and volumes by 1.5% on average. Its competing phases and elements may have used any of our builds. Put on one zero, their energies agreed within 0.13 meV per atom in nine of ten, but about one magnetic run in fifty ended in another state."}, "notes": ["A learned potential took the relaxation's first steps, and DFT finished it. No distortion of lower symmetry was looked for, except any that an order of spins or orbitals brings, so the crystal may be unstable against one.", "The values with spin–orbit coupling rest on a further run, with no atom moved. All the others leave it out.", "The hull is built from a list of measured and predicted phases of these elements, in the same method. Most of those were relaxed by a learned potential and then loosely by DFT, which in a few left the potential's cell as it was.", "In our tests the cohesive energies of 22 transition metals missed by 0.4 eV per atom on average, and a compound carries its elements' errors in proportion.", "The states at the Fermi level are averaged over about 0.1 eV.", "A label such as La1 counts that element's sites, in the structure's order.", "The formation energy is relative to double hcp La, fcc Ir, fcc Pd (ferromagnetic in r²SCAN, unlike the real metal; the moments lower that metal by about 10 meV per Pd atom) and diamond Ge.", "Our list of phases has no other structure of this formula, so none was compared."], "structure": {"cell": {"a": 4.412, "b": 4.406, "c": 17.276}, "sites": [["La", "2a", 0, 0, 0], ["La", "2b", 0.5, 0, 0.2179], ["Ir", "2a", 0, 0, 0.7905], ["Pd", "2b", 0.5, 0, 0.431], ["Ge", "2a", 0, 0, 0.3594], ["Ge", "2a", 0, 0, 0.6505], ["Ge", "2b", 0.5, 0, 0.5739], ["Ge", "2b", 0.5, 0, 0.858]], "relaxed_in": "r²SCAN", "before_relaxation": {"source": "a calculated one from the Open Quantum Materials Database", "space_group": "Amm2", "cell": {"a": 4.45, "b": 4.41, "c": 17.354}, "sites": [["La", "2a", 0, 0, 0], ["La", "2b", 0.5, 0, 0.2166], ["Ir", "2a", 0, 0, 0.7888], ["Pd", "2b", 0.5, 0, 0.4303], ["Ge", "2a", 0, 0, 0.3584], ["Ge", "2a", 0, 0, 0.6486], ["Ge", "2b", 0.5, 0, 0.5728], ["Ge", "2b", 0.5, 0, 0.8571]]}}, "values": {"formation_energy_eV_per_atom": -0.888, "energy_above_hull_meV_per_atom": 2, "cohesive_energy_eV_per_atom": 5.21, "band_gap_eV": 0.0, "states_at_fermi_level_per_eV_per_atom": 0.48, "unenhanced_sommerfeld_coefficient_mJ_per_K2_per_mol_of_atoms": 1.14, "density_g_per_cm3": 8.57, "volume_Å3_per_atom": 20.99, "magnetic_order": "none", "formation_energy_with_spin_orbit_eV_per_atom": -0.885, "band_gap_with_spin_orbit_eV": 0.0, "states_at_fermi_level_with_spin_orbit_per_eV_per_atom": 0.48, "dimensions_of_bonding": 3, "is_polar": true, "nearest_neighbours_Å": {"Ir–Ge": 2.42, "Pd–Ge": 2.47, "La–Ge": 3.27}, "neighbours": {"La1": "10 Ge at 3.28 to 3.41 Å and 4 Pd at 3.34 Å", "La2": "10 Ge at 3.27 to 3.33 Å and 4 Ir at 3.36 Å", "Ir": "5 Ge (1 at 2.42 and 4 at 2.50 Å) and 4 La at 3.36 Å", "Pd": "5 Ge (1 at 2.47, 2 at 2.53 and 2 at 2.54 Å) and 4 La at 3.34 Å", "Ge1 and Ge4": "2 Ir at 2.50 Å, 2 Pd at 2.53 to 2.54 Å, 4 Ge at 3.12 Å and 4 La at 3.27 to 3.30 Å", "Ge2": "1 Ir at 2.42 Å, 2 Ge at 2.57 Å and 6 La (4 at 3.33 and 2 at 3.41 Å)", "Ge3": "1 Pd at 2.47 Å, 2 Ge at 2.57 Å and 6 La (2 at 3.32 and 4 at 3.37 Å)"}, "shortest_distances_of_other_pairs_Å": {"Ir–Pd": 3.95}, "lowest_mixture_of_other_formulas": [{"formula": "LaIrGe2", "space_group": "Cmcm", "share_of_atoms": 0.5, "formation_energy_eV_per_atom": -0.896, "structure_is_by_analogy": true}, {"formula": "LaPdGe2", "space_group": "Cmcm", "share_of_atoms": 0.5, "formation_energy_eV_per_atom": -0.885, "structure_is_by_analogy": true}], "energy_above_that_mixture_meV_per_atom": 2}, "notes_on_the_results": {"notes": ["No lower state came from starting with parallel spins."]}, "run_times": {"relaxation_and_ground_state": ["The learned potential PET-MAD, first guess at the structure, which DFT may not use (8 atoms): 13 s on 4 vCPUs (Intel Xeon).", "r²SCAN single point, 5 runs (8 atoms): from 14 s (216 k-points, light settings) to 33 s (540 k-points) on 4 vCPUs (AMD EPYC), summing to 2.0 min.", "r²SCAN relaxation, 2 runs (8 atoms): 15 s (280 k-points, 6 steps) and 23 s (540 k-points, 5 steps) on 16 vCPUs (AMD EPYC).", "r²SCAN single point with band energies (8 atoms, 270 k-points, bands at 238 k-points): 17 s on 16 vCPUs (AMD EPYC).", "r²SCAN single point with density of states (8 atoms, 189 k-points, 1,512-point k-mesh for the density of states): 21 s on 16 vCPUs (AMD EPYC).", "r²SCAN+SOC single point with density of states (8 atoms, 189 k-points, 1,512-point k-mesh for the density of states): 53 s on 16 vCPUs (AMD EPYC).", "Together these used 43 vCPU-minutes."]}}